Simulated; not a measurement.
{"formula": "SrRuRhP2", "space_group": "I-4m2", "property": "Mössbauer parameters", "of": {"nucleus": "99Ru"}, "method": {"name": "r²SCAN", "program": "dft", "known_error": "In our tests its isomer shifts missed 11 measured ones by 0.06 mm/s on average, of a range of 1.9."}, "notes": ["The parameters are for atoms at rest. Velocities are for the γ ray of 89.4 keV. The coupling is eQVzz, for the excited level's tabulated quadrupole moment Q of +231 mb (Stone, IAEA, INDC(NDS)-0833, 2021).", "The isomer shift is against Ru metal, from the density at the nucleus by a straight line that is fitted to the measured shifts of 11 sites. Four of those are complex ions, which we calculated in salts of our own choice. We haven't compared this nucleus's calculated couplings with measured ones."], "structure": {"cell": {"a": 3.965, "c": 11.81}, "sites": [["Sr", "2a", 0, 0, 0], ["Ru", "2c", 0, 0.5, 0.25], ["Rh", "2d", 0, 0.5, 0.75], ["P", "4e", 0, 0, 0.3528]], "relaxed_in": "r²SCAN", "starting_structure": "a calculated one from the Open Quantum Materials Database"}, "values": {"sites": {"Ru": {"isomer_shift_mm_per_s": -0.39, "quadrupole_coupling_mm_per_s": 0.09, "Vzz_1e21_V_per_m2": 1.19, "asymmetry": 0, "Vzz_axis": "along c"}}}, "ground_state": {"method": "r²SCAN", "program": "dft", "energy_above_hull_meV_per_atom": 0, "magnetic_order": "none"}, "notes_on_the_results": {"notes": ["By Löwdin's projections, Ru's d orbitals hold 7.47 electrons, and dxy + dx²−y² − (dxz + dyz)/2 − dz² is −0.25, with z along the axis of Vzz. These counts move charge from anions to cations, so they compare only between sites with like neighbours, and to about 0.03 electron. A positive imbalance makes Vzz more positive, but uneven p orbitals, which aren't counted, often outweigh it."]}, "run_times": {"this_property": ["r²SCAN single point with electric field gradients, 2 runs (5 atoms): 24 s (2,048 k-points) and 32 s (4,608 k-points) on 4 vCPUs (AMD EPYC).", "r²SCAN single point (5 atoms, 972 k-points): 19 s on 4 vCPUs (AMD EPYC).", "Together these used 5.0 vCPU-minutes."]}}